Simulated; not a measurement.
{"formula": "Ta3CAs", "space_group": "Cmcm", "property": "plasma frequency and Fermi velocity", "method": {"name": "r²SCAN", "program": "The DFT code and BoltzTraP2 26.3.1", "known_error": "In our tests on 28 metals, its plasma frequencies missed the measured ones by 13% in the median and were mostly too high, most of all in the magnets Fe and FeSn, at 1.7 and 2.6 times the measured."}, "notes": ["BoltzTraP2 interpolated the bands from 648 irreducible k-points. The sums over the Fermi surface are at 300 K, without spin–orbit coupling. The plasma frequency is Drude's, unscreened. All electrons are taken to have one mean free path λ, which isn't calculated. Correlations that make electrons heavier are left out."], "values": {"plasma_frequency_eV": 4.73, "rms_fermi_velocity_1e5_m_per_s": 5.8, "resistivity_times_mean_free_path_1e-16_ohm_m2": 13.5, "lowest_plasma_frequency_eV": 3.69, "highest_plasma_frequency_eV": 5.38, "resistivity_times_mean_free_path_along_best_axis_1e-16_ohm_m2": 11.4, "resistivity_times_mean_free_path_along_worst_axis_1e-16_ohm_m2": 21.1}, "structure": {"cell": {"a": 3.331, "b": 10.821, "c": 8.136}, "sites": [["Ta", "4c", 0, 0.052, 0.25], ["Ta", "8f", 0, 0.3706, 0.0566], ["C", "4a", 0, 0, 0], ["As", "4c", 0, 0.7395, 0.25]], "relaxed_in": "r²SCAN", "starting_structure": "a calculated one from the Alexandria database"}, "ground_state": {"method": "r²SCAN", "program": "dft", "energy_above_hull_meV_per_atom": 111, "magnetic_order": "none"}, "notes_on_the_results": {"notes": ["The plasma frequency is 5.38 eV along c, 4.95 along a and 3.69 along b, with a root mean square of 4.73. On their own k-mesh, these sums have 0.37 states per eV and atom at the Fermi level.", "The resistivity times λ is 11.4 × 10⁻¹⁶ Ω m² along c, 11.4 along a and 21.1 along b, with a harmonic mean of 13.5."]}, "run_times": {"this_property": ["r²SCAN single point with band energies, 5 runs (10 atoms, 288 k-points): from 11 s (bands at 258 k-points) to 27 s (bands at 648 k-points) on 16 vCPUs (Intel Xeon), summing to 93 s.", "BoltzTraP2, band interpolation and Boltzmann transport, 3 runs (10 atoms, 6 bands): from 5 s (114 irreducible k-points) to 8 s (648 irreducible k-points) on 4 vCPUs (AMD EPYC), summing to 20 s.", "Together these used 26 vCPU-minutes."]}}